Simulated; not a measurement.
{"formula": "ScInO3", "space_group": "R-3", "property": "point defect", "of": {"defect": "Sc on In's site"}, "method": {"name": "r²SCAN supercell at one k-point, searched from several starting structures in PBEsol, corrected for its size, and set against HSE06's band edges", "program": "VASP 6.6.1, with our DFT code for the band edges and the permittivity, and pydefect 0.10.1 for the correction", "known_error": "This sort of defect wasn't checked systematically, but donors' levels deeper than 0.1 eV were 0.4 eV from measured ones on average, and anion vacancies' 0.6 eV; formation energies were 0.5 eV off for Schottky and Frenkel pairs, nearly all in halides, and a like calculation of neutral oxygen vacancies was 0.8 eV off."}, "notes": ["Charges from +2 to −2 were calculated, in a supercell of 60 atoms whose images lie 9.6 Å apart. There, at one mean-value k-point, away from Γ, VASP relaxed 16 defect structures with PBEsol, and then, with r²SCAN, the best at each charge that the defect held. A relaxation stops, often at its first step in the second functional, once it is predicted to gain under 4 meV more in the first or 8 meV in the second, and that gain is counted. One that runs out of steps may have up to 50 meV left. The size correction (after Kumagai and Oba) uses a static permittivity of 14.4 to 16.0 by axis.", "Where Sc has a partly filled d or f shell, its levels are less sure, since r²SCAN misplaces such a shell.", "O₂ is taken as no richer than at 1000 K and 1 bar, and all else is at 0 K.", "An electron that might trap itself beside it wasn't sought. Only the nearest neighbours are listed, so longer bonds may be left out. HSE06 often makes so wide a gap too narrow, by a few tenths of an eV or, in the widest, by over 2 eV, so levels may lie further from one edge or both than is given, and one just inside the true gap may be missed. The edges' error also passes into the formation energies of charged states, and of those with a shallow or localised carrier.", "The remaining notes are on the crystal's structure and ground state.", "The gap in r²SCAN is typically 20 to 30% too narrow, by our tests."], "caution": "Some of these results are doubtful; see the notes after them.", "structure": {"cell": {"a": 5.418, "c": 14.408}, "sites": [["Sc", "6c", 0, 0, 0.1455], ["In", "6c", 0, 0, 0.3579], ["O", "18f", 0.0082, 0.3029, 0.7519]], "relaxed_in": "r²SCAN", "starting_structure": "a calculated one from the Open Quantum Materials Database"}, "values": {"host_band_gap_eV": 4.88, "stable_charges": [0], "transition_levels": [], "formation_energy_with_fermi_level_at_valence_band_top_eV": {"0": 0.05}, "formation_energy_with_fermi_level_in_mid_gap_eV": 0.05, "growth_for_these_energies": {"favours_the_defect": "most", "chemical_potentials_from_elements_at_0_K_eV": {"Sc": -5.02, "In": 0.0}, "in_equilibrium_with": ["the phases into which the crystal would decompose, in its place", "solid In₂O₃ from the Materials Project", "solid Sc₂O₃ from the Materials Project"]}}, "ground_state": {"method": "r²SCAN", "program": "our DFT code", "energy_above_hull_meV_per_atom": 37, "magnetic_order": "none"}, "notes_on_the_results": {"notes": ["Aligned by the mean electrostatic potential, HSE06's valence-band top lies 0.70 eV below r²SCAN's, and its conduction-band bottom 0.27 eV above r²SCAN's, whose gap is 3.91 eV with the supercell's settings. Unless it is said below, a deep level stays put while those edges move, so its depth changes by that edge's shift.", "At a charge of 0, it has 6 O at 2.08 to 2.22 Å, where In had 6 O at 2.13 to 2.26 Å. At a charge of +1 the defect has the localised hole. 65% of its orbital is on one O. The O's 3 bonds to Sc, of 2.07 to 2.22 Å, lengthen by between 0.09 and 0.13 Å, and its bond to In, of 2.28 Å, lengthens by 0.11 Å.", "These energies put the crystal 37 meV per atom above its competing phases of other formulas, so it is taken as level with them, which narrows the chemical potentials' range or fixes them.", "The following capture's numbers are only for information, and aren't settled, since the energy of one of its two charges isn't. At a charge of +1 the defect can capture an electron from the conduction-band bottom, which frees 4.38 eV. The atoms then move, by 1.9 amu^½ Å in mass-weighted distance, and give 0.92 eV to phonons, so the emission peaks at 3.47 eV. Of that relaxation, 0.33 eV is the correction for the cell's size, mostly for the ions' polarisation beyond it. The motion and its forces are only those within the cell. By the forces that set off that motion, the phonons' mean energy is 53 meV, and so the Huang–Rhys factor is 17. That makes the band 0.52 eV wide at half its height in the cold, and 0.59 eV at 300 K. The two states' parabolas cross 3.3 eV up, which is the classical barrier to capture without light. Any error in HSE06's gap passes into these energies.", "A hole traps itself beside it by 0.49 eV, and in the perfect crystal by 0.43 eV, so the defect hardly binds it, and the energy and levels at a charge of +1 aren't counted.", "These numbers aren't settled, and are only for information. With the Fermi level at the valence-band top, the formation energy came out at 0.93 eV at a charge of +2 and −0.44 eV at +1. A localised carrier's energy is from an orbital of the distorted cell without it, and moves with its band edge from r²SCAN to HSE06. Counted from the valence-band top, the runs put the level (+1/0) at 0.49 eV."]}, "run_times": {"this_property": ["Our DFT code, r²SCAN single point (10 atoms, 98 k-points): 6 s on 4 vCPUs (Intel Xeon 6975P-C).", "Our DFT code, HSE06 single point with band energies (10 atoms, 50 k-points, bands at 2 k-points): 25 s on 16 vCPUs (AMD EPYC).", "Our DFT code, r²SCAN single point with band energies (10 atoms, 196 k-points, bands at 4 k-points): 4 s on 4 vCPUs (AMD EPYC 9R45).", "Our DFT code, r²SCAN DFPT Γ-point phonons, permittivity and Born charges with their ground state (10 atoms, 98 k-points, further k-points of its own for the field's response): 34 s on 4 vCPUs (Intel Xeon Platinum 8488C).", "pydefect, finite-size charge corrections, 18 runs: 2 to 3 s each on 4 vCPUs (AMD EPYC), summing to 38 s.", "Its runs, timed or not, include those on the perfect crystal, and any on an element, but not those behind its hull of competing phases."]}}